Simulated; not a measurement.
{"formula": "Sr2Al(CO3)F5", "space_group": "P2_1/c", "property": "refractive index and optical absorption", "method": {"name": "r²SCAN by independent particles, moved to HSE06's gap, without excitons, local fields, phonons or spin–orbit coupling", "program": "dft", "known_error": "In our tests on 54 crystals with direct gaps over 1.2 eV, it missed the refractive index measured below the gap by 3% on average, while Abbe numbers were about a quarter too high, and absorption near the edge was often only half the measured."}, "notes": ["The onsets share the error of HSE06's gap. In our tests on 19 crystals other than halides to which it gave over 6 eV, HSE06 missed the measured gap, mostly an edge of absorption, by 0.65 eV on average, and was usually too narrow.", "The remaining notes are on the crystal's structure and ground state.", "The gap in r²SCAN is typically 20 to 30% too narrow, by our tests."], "structure": {"cell": {"a": 5.466, "b": 8.672, "c": 13.449, "beta": 105.09}, "sites": [["Sr", "4e", 0.1936, 0.1099, 0.4023], ["Sr", "4e", 0.1949, 0.6394, 0.4112], ["Al", "4e", 0.3016, 0.6286, 0.6685], ["C", "4e", 0.3254, 0.1254, 0.6403], ["O", "4e", 0.0905, 0.1214, 0.589], ["O", "4e", 0.3808, 0.1298, 0.7391], ["O", "4e", 0.4971, 0.1247, 0.5906], ["F", "4e", 0.0115, 0.1285, 0.9304], ["F", "4e", 0.1706, 0.7251, 0.2336], ["F", "4e", 0.1762, 0.0277, 0.2266], ["F", "4e", 0.3884, 0.722, 0.0893], ["F", "4e", 0.4086, 0.0073, 0.0869]], "relaxed_in": "r²SCAN", "starting_structure": "a measured one from the Crystallography Open Database"}, "values": {"refractive_index_at_long_wavelengths": 1.51, "electronic_permittivity": 2.29, "refractive_index_at_589_nm": 1.52, "refractive_index_at_589_nm_by_polarisation": {"along b": 1.47, "at 16° from a": 1.54, "at 31° from c": 1.55}, "birefringence_at_long_wavelengths": 0.074, "birefringence_at_589_nm": 0.077, "abbe_number": 88, "onset_of_direct_absorption_at_1_per_μm_eV": 7.95, "onset_above_band_gap_eV": 0.37, "onset_of_direct_absorption_at_10_per_μm_eV": 8.84, "direct_absorption_at_589_nm_per_μm": 0, "efficiency_of_an_ideal_solar_cell_0.5_μm_thick_by_direct_absorption_percent": 0.0}, "measured": ["Measured: refractive index 1.527 (stenonite, monoclinic, at 589 nm, single value)."], "ground_state": {"method": "r²SCAN", "program": "dft", "energy_above_hull_meV_per_atom": 0, "magnetic_order": "none"}, "notes_on_the_results": {"notes": ["Every transition is moved up by 1.22 eV, which makes the least direct gap 7.57 eV, as in HSE06. That is also its band gap.", "The transition across r²SCAN's least direct gap, at Γ, is weak: its Kane energy 2|p|²/m is 0.02 eV, as a mean over polarisations. That is summed over the 2 transitions within about 0.03 eV of the lowest. The first transition at that point whose mean Kane energy is 1 eV or more lies 1.42 eV higher.", "Direct absorption that is under 1 per μm, but can still matter in a thick piece, begins at the least direct gap of 7.57 eV.", "Some polarisation reaches 1 per μm at 7.93 eV, and each has done so by 8.13 eV. But they don't all reach it at once until 8.92 eV.", "Up to 15 eV, the mean ε₂, smoothed, has peaks of 4.2 at 9.0 eV and 2.1 at 13.2 eV."]}, "run_times": {"this_property": ["HSE06 single point with band energies (48 atoms, 18 k-points, bands at 7 k-points): 78 s on 32 vCPUs (AMD EPYC).", "r²SCAN single point with independent-particle optics, 2 runs (48 atoms, 30 k-points): 32 s (1 k-point for the optics, 134 empty bands) and 14 min (184 empty bands) on 16 vCPUs (AMD EPYC).", "Together these used 4.7 vCPU-hours."]}}